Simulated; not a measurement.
{"formula": "Cs2NaScF6", "space_group": "Fm-3m", "property": "point defect", "of": {"defect": "Na on Cs's site"}, "method": {"name": "r²SCAN supercell at one k-point, searched from several starting structures in PBEsol, corrected for its size, and set against HSE06's band edges", "program": "VASP 6.6.1, with our DFT code for the band edges and the permittivity, and pydefect 0.10.1 for the correction"}, "notes": ["An electron that might trap itself beside it wasn't sought. Only the nearest neighbours are listed, so longer bonds may be left out.", "The remaining notes are on the crystal's structure and ground state.", "The gap of a halide in r²SCAN is typically 25 to 35% too narrow, by our tests."], "caution": "Some of these results are doubtful; see the notes after them.", "structure": {"cell": {"a": 8.823}, "sites": [["Cs", "8c", 0.25, 0.25, 0.25], ["Na", "4a", 0, 0, 0], ["Sc", "4b", 0.5, 0.5, 0.5], ["F", "24e", 0.2697, 0, 0]], "relaxed_in": "r²SCAN", "starting_structure": "a calculated one from the Materials Project"}, "values": {"stable_charges": null, "transition_levels": null, "formation_energy_with_fermi_level_at_valence_band_top_eV": null, "formation_energy_with_fermi_level_in_mid_gap_eV": null}, "ground_state": {"method": "r²SCAN", "program": "our DFT code", "energy_above_hull_meV_per_atom": 0, "magnetic_order": "none"}, "notes_on_the_results": {"notes": ["Charges from +2 to −2 were calculated, in a supercell of 60 atoms whose images lie 10.8 Å apart. There, at one mean-value k-point, away from Γ, VASP relaxed 19 defect structures with PBEsol, and then, with r²SCAN, the best at each charge that the defect held. A relaxation stops, often at its first step in the second functional, once it is predicted to gain under 4 meV more in the first or 8 meV in the second, and that gain is counted. One that runs out of steps may have up to 50 meV left. The size correction (after Kumagai and Oba) uses a static permittivity of 7.0.", "The band edges are HSE06's, by our DFT code, 9.4 eV apart. Aligned by the mean electrostatic potential, HSE06's valence-band top lies 1.02 eV below r²SCAN's, and its conduction-band bottom 0.71 eV above r²SCAN's, whose gap is 7.72 eV with the supercell's settings. Unless it is said below, a deep level stays put while those edges move, so its depth changes by that edge's shift.", "The defect's levels aren't settled, since at a charge of +2 and −1 a run didn't finish or didn't settle.", "The study goes on without counting those runs of the defect, so none of the numbers below is settled. That leaves no calculated state at a charge of +2, though one there may be stable. It may lie far lower, so any formation energy below may be far too high, and any charge beyond those that were calculated is a guess. As the Fermi level rises through the gap, the defect's charge goes from +1 to 0, then −1. (+1/0) lies 1.91 eV above the valence-band top and 7.54 eV below the conduction-band bottom: its hole traps itself on a pair of F that were 2.72 Å apart. That comes from the closed shell's own orbital, counted from the band edge, which avoids the self-interaction that spreads such a carrier. This level moves with that edge, so HSE06's shift is no part of its depth. This study doesn't try the perfect crystal, which may trap a hole as deeply by itself. (0/−1) lies 9.05 eV above the valence-band top and 0.39 eV below the conduction-band bottom.", "At a charge of 0, it has 8 F at 2.33 to 3.31 Å, where Cs had 12 F at 3.12 Å (of which 4 F are now 3.94 Å away), and lies 1.0 Å off the site. At a charge of −1, with one unpaired electron and 55% of the atoms' spin on two Sc, it has 5 F at 2.42 to 3.20 Å, where Cs had 12 F at 3.12 Å (of which 7 F are now 3.35 to 4.00 Å away), and lies 0.8 Å off the site. At a charge of +1 the defect has the trapped hole. It is shared by two F, which close from 2.72 to 2.00 Å and hold 49% of its orbital each.", "Formation energy, not settled: 0.61 eV with the Fermi level in mid-gap (−1.29 eV at the valence-band top and 0.22 eV at the conduction-band bottom), under the conditions of growth that favour the defect most, with chemical potentials, counted from the elements at 0 K, of −4.81 eV for Na and −5.15 eV for Cs, in equilibrium with solid Na₃ScF₆ from the Materials Project. Under the conditions that favour it least, it costs 0.73 eV more. Where the energy is below zero, the defect would form until it had moved the Fermi level.", "At a charge of +1 the defect can capture an electron from the conduction-band bottom, which frees 7.54 eV. Its luminescence isn't settled, since its levels aren't, so these numbers are only for information. The atoms then move, by 8.2 amu^½ Å in mass-weighted distance, and give 2.78 eV to phonons, so the emission peaks at 4.76 eV. Of that relaxation, 0.56 eV is the correction for the cell's size, mostly for the ions' polarisation beyond it. The motion and its forces are only those within the cell. By the forces that set off that motion, the phonons' mean energy is 49 meV, and so the Huang–Rhys factor is 57. That makes the band 0.87 eV wide at half its height in the cold, and 1.01 eV at 300 K. The two states' parabolas cross 2.0 eV up, which is the classical barrier to capture without light. Any error in HSE06's gap passes into these energies.", "At a charge of +2 and −1 at least one starting structure didn't settle, or rearranged the whole cell, and is left out. (0/−1) lies inside r²SCAN's own conduction band, and is in the gap only if it really stays put while that edge moves to HSE06's."], "on_the_method": {"known_error": "This sort of defect wasn't checked systematically, but donors' levels deeper than 0.1 eV were 0.4 eV from measured ones on average, and anion vacancies' 0.6 eV; formation energies were 0.5 eV off for Schottky and Frenkel pairs, nearly all in halides, and a like calculation of neutral oxygen vacancies was 0.8 eV off."}}, "run_times": {"this_property": ["Our DFT code, r²SCAN single point (10 atoms, 4×4×4 k-mesh): 4 s on 4 vCPUs (AMD EPYC).", "Our DFT code, HSE06 single point with band energies (10 atoms, 3×3×3 k-mesh, bands at 3 k-points): 15 s on 16 vCPUs (AMD EPYC).", "Our DFT code, r²SCAN single point with band energies (10 atoms, 5×5×5 k-mesh, bands at 4 k-points): 4 s on 4 vCPUs (AMD EPYC).", "Our DFT code, r²SCAN DFPT Γ-point phonons, permittivity and Born charges with their ground state (10 atoms, 4×4×4 k-mesh, further k-points of its own for the field's response): 33 s on 4 vCPUs (AMD EPYC).", "pydefect, finite-size charge corrections, 26 runs: 2 to 3 s each on 4 vCPUs, summing to 55 s.", "Its runs, timed or not, include those on the perfect crystal, and any on an element, but not those behind its hull of competing phases."]}}